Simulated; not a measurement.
{"formula": "SrCaLaBiO6", "space_group": "Pc", "property": "band gap under pressure", "method": {"name": "r²SCAN, from cells of slightly less and more volume with the shape and atoms relaxed, at 0 K", "program": "dft", "known_error": "In our tests of r²SCAN on nine mostly stiff crystals without moments, the gap's dE/d ln V was on average 1.0 eV from the measured one and its dE/dP 7 meV per GPa, though a soft crystal's error per GPa can be many times that."}, "notes": ["The slopes leave out spin–orbit coupling, which can change them.", "The remaining notes are on the crystal's structure and ground state.", "The gap in r²SCAN is typically 20 to 30% too narrow, by our tests."], "structure": {"cell": {"a": 5.848, "b": 6.068, "c": 10.244, "beta": 124.91}, "sites": [["Sr", "2a", 0, 0.2026, 0], ["Ca", "2a", 0.2636, 0.2455, 0.7499], ["La", "2a", 0.5267, 0.3075, 0.497], ["Bi", "2a", 0.7635, 0.2472, 0.2504], ["O", "2a", 0.1213, 0.2057, 0.4868], ["O", "2a", 0.4259, 0.301, 0.013], ["O", "2a", 0.5271, 0.0657, 0.3085], ["O", "2a", 0.632, 0.474, 0.8147], ["O", "2a", 0.8737, 0.0463, 0.6877], ["O", "2a", 0.9993, 0.4439, 0.201]], "relaxed_in": "r²SCAN", "starting_structure": "a calculated one from the Materials Project"}, "values": {"gap_slope_with_pressure_meV_per_GPa": 54.2, "gap_slope_with_log_volume_eV": -6.45, "least_direct_gap_slope_with_log_volume_eV": -6.71, "hydrostatic_bulk_modulus_GPa": 119}, "ground_state": {"method": "r²SCAN", "program": "dft", "energy_above_hull_meV_per_atom": 0, "band_gap_eV": 2.92, "band_gap_with_spin_orbit_eV": 2.95, "magnetic_order": "none"}, "notes_on_the_results": {"notes": ["With 2% less and more volume (steps of 0.02 in ln V), and the shape and atoms relaxed, the pressure changes by +2.49 and −2.26 GPa, which is a bulk modulus of 119 GPa. Each 1% of volume changes a by 0.31%, b by 0.30% and c by 0.35%, and the angles too.", "The r²SCAN gap changes by +130 meV when squeezed and by −127 meV when stretched, so dE/d ln V is −6.45 eV and dE/dP is 54.2 meV per GPa.", "The least direct gap changes by +136 meV when squeezed and by −133 meV when stretched, so its dE/d ln V is −6.71 eV and its dE/dP is 56.5 meV per GPa."]}, "run_times": {"this_property": ["r²SCAN relaxation in a fixed cell, 9 runs (20 atoms, 140 k-points): from 21 s (1 step) to 68 s (5 steps) on 16 vCPUs (AMD EPYC), summing to 6.2 min.", "r²SCAN single point with band energies, 3 runs (20 atoms, 36 k-points): from 18 s (bands at 60 k-points) to 21 s (bands at 82 k-points) on 16 vCPUs (AMD EPYC), summing to 58 s.", "Together these used 1.9 vCPU-hours."]}}